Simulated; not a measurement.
{"material": "amorphous SiO₂/largely crystalline HfO₂ with an oxide layer of 50% Nb and 50% Zr, at 10.9×10¹⁴ cations/cm²", "family": "thinner and thicker dipole layers between amorphous silica and largely crystalline hafnia", "design": {"dopant": "Zr", "codopant": "Nb", "share": 50, "cations": 12}, "added_cations_1e14_per_cm2": {"Nb": 5.44, "Zr": 5.44}, "method": "Learned potentials made this structure. NEP89 quenched the two films, and PET-MAD relaxed them, and then, with every mass set to 25 u, melted the middle of the stack at 5000 K, held it at 3200 K for 4.5 ps, cooled it to 1400 K in 9 ps and then to 100 K, and relaxed it. r²SCAN at 500 eV (PAW, Γ point, dipole correction) then relaxed it for up to 12 steps, towards 0.12 eV/Å. Atoms tagged 0 stayed where the potentials put them, and those tagged 2 moved as one body. The undoped stacks' and crystalline oxides' values were calculated beforehand in the DFT code, with the same PAW files. A threshold shift is the vacuum step of a blank, which is the same stack with a layer of HfO₂, less this stack's. The blank's layer has as many cations as this one. What HSE06 adds to the blank is taken from a blank with eight. No cell was tested for whether bonds still join the silica to the hafnia.", "check_against_measurements": "At this dose the method failed its check. With La, Al and Y, mean shifts from the blank were 0.37 V off, where predicting no shift gives 0.29, though the three came out in the measured order. From the stack with no layer, which wasn't the check's zero, they were 0.20 V off. The measured values were interpolated or scaled from other doses, and the other elements and quantities are unchecked at this one. No measured shift was compared for Nb. No measured shift was compared for Zr.", "limits": "There is no silicon channel, gate metal or fixed charge, and the layer was put at the interface by hand. The potentials have no explicit long-range electrostatics. PET-MAD's energies favour large dipoles more than r²SCAN's do, so it probably exaggerates differences between layers. The slab's free faces can set its gap. The melt's height is fixed by an assumed volume for each oxide, which the added thickness mostly repeats.", "note": "This is one small glass. Its step scatters from glass to glass by 0.6 to 1.2 V, depending on the layer, so only the mean of many is a prediction. A state's shares are as the DFT code divides it among the atoms, and another division would give other shares.", "zero_of_the_shifts": "The blank only adds HfO₂ to HfO₂, which should shift nothing, yet its vacuum step lies 0.41 ± 0.05 V from that of the stack with no layer, for an unknown cause. So the zero of these shifts is unsure by about that much, and those from the blank were mostly more negative than the measured ones. This layer's mean shift is negative from the blank and positive from the stack with no layer, so the calculation doesn't show which way it moves a threshold.", "threshold_shift_of_all_cells_V": {"mean": -0.252, "standard_error": 0.07, "cells": 127, "mean_from_the_stack_with_no_layer": 0.148}, "r2SCAN": {"vacuum_step_hafnia_less_silica_eV": -1.734, "slab_gap_eV": 3.648, "highest_filled_state_shares": {"Si": 0.0, "O": 0.96, "Hf": 0.04, "Zr": 0.0, "Nb": 0.0}, "lowest_empty_state_shares": {"Si": 0.0, "O": 0.3, "Hf": 0.06, "Zr": 0.02, "Nb": 0.61}, "threshold_shift_V": 1.029, "largest_force_left_eV_per_angstrom": 0.119, "dopants": {"Nb": {"effective_coordination_number": 4.98, "oxygen_bond_angstrom": 1.95, "share_of_its_oxygens_on_Si": 0.13, "share_of_its_oxygens_on_Hf": 0.6}, "Zr": {"effective_coordination_number": 5.37, "oxygen_bond_angstrom": 2.088, "share_of_its_oxygens_on_Si": 0.31, "share_of_its_oxygens_on_Hf": 0.48}}, "Si_O_Si_bridges": 42, "oxygens_on_one_Si": 12, "O_O_bonds": 0}, "structure_from_the_learned_potentials": {"cell_angstrom": [10.5, 10.5, 31.0], "elements": "Si Si O O Si O Si O O O O O Si O O O Si O O O O Si O O Si O O O O O Si O O O O O O Si O O Si O O O Si O O O O O O Si O Si O O O Si O Si Si O Si Si Si Si Si O Si O Si O O O O Hf O Hf O O Hf O O Hf Hf Hf O Hf Hf O Hf O O O O O O O O Hf Hf O O O Hf Hf O Hf O O O O O Hf O O Hf Hf O O O Hf O O O O O Hf O O O Hf Hf O O O O Hf Hf Hf O O O O O O Zr O Zr O Nb O Zr O O O Nb O Nb O O Zr O O Zr O O O O O O O O O O O O Nb Nb Nb Zr O O", "tags": "111011001010100101001111001110011000111011100111001000000111101000000110222122221111121121111222212122212212221121122211112111211122212211212121111111111111111111111111111111111111111", "positions_angstrom": [[9.64, 8.921, 11.182], [0.12, 4.773, 11.363], [9.517, 7.756, 10.045], [8.092, 8.083, 7.853], [0.235, 2.822, 9.164], [9.353, 8.2, 12.607], [3.524, 4.917, 7.878], [3.116, 3.634, 6.934], [1.109, 1.072, 12.589], [4.098, 6.416, 5.387], [0.167, 3.554, 12.432], [0.769, 2.7, 5.957], [1.135, 0.636, 11.019], [2.774, 8.664, 6.356], [2.64, 6.227, 7.519], [7.642, 1.733, 9.824], [5.498, 5.743, 6.019], [0.558, 4.249, 9.898], [1.29, 6.825, 5.431], [4.812, 10.078, 5.951], [2.642, 0.836, 10.475], [4.65, 4.93, 10.674], [1.159, 5.89, 11.929], [6.413, 0.47, 11.928], [6.309, 0.128, 6.145], [5.06, 5.32, 7.525], [4.588, 6.496, 11.009], [0.982, 7.282, 14.179], [3.636, 4.568, 9.448], [6.863, 2.955, 7.588], [2.055, 2.389, 6.914], [5.084, 1.57, 9.399], [8.197, 5.678, 17.172], [10.346, 6.828, 7.772], [1.585, 2.335, 8.472], [8.13, 5.674, 8.866], [5.987, 7.335, 13.483], [7.795, 1.022, 11.285], [2.312, 3.099, 13.781], [6.619, 6.899, 5.963], [0.902, 2.443, 13.386], [0.045, 1.634, 10.261], [6.25, 4.546, 10.418], [3.594, 10.123, 8.386], [2.75, 7.057, 6.126], [7.424, 6.721, 11.378], [4.74, 3.755, 14.42], [2.652, 8.074, 12.325], [6.418, 1.572, 5.386], [9.166, 7.465, 5.531], [8.622, 10.164, 11.023], [3.431, 10.082, 6.779], [10.021, 4.987, 6.02], [7.791, 7.989, 6.245], [2.642, 0.963, 6.416], [6.151, 4.342, 5.411], [6.517, 0.387, 7.73], [2.037, 6.772, 13.049], [0.606, 9.61, 10.958], [4.036, 0.336, 9.765], [3.828, 3.159, 13.212], [9.66, 3.036, 7.941], [7.624, 5.425, 10.431], [9.029, 7.041, 8.692], [10.364, 6.546, 6.161], [6.956, 3.012, 5.955], [6.589, 1.735, 8.615], [8.534, 3.008, 5.558], [9.867, 3.431, 6.366], [9.367, 5.602, 13.559], [5.447, 0.619, 13.193], [7.341, 9.453, 5.692], [5.883, 7.329, 25.608], [8.275, 9.078, 23.601], [3.075, 0.328, 25.556], [0.75, 2.278, 18.278], [5.554, 2.079, 23.797], [9.692, 0.325, 24.086], [5.882, 0.329, 25.609], [3.026, 9.08, 23.599], [8.93, 1.814, 21.148], [8.286, 9.126, 20.316], [1.733, 7.763, 21.628], [5.252, 2.224, 20.934], [1.632, 8.856, 17.774], [7.026, 9.078, 25.186], [6.968, 1.256, 21.269], [2.058, 1.88, 21.583], [4.441, 7.329, 24.082], [4.903, 9.69, 13.774], [7.213, 8.459, 21.802], [0.373, 2.073, 20.271], [3.785, 9.66, 16.975], [5.554, 5.578, 23.796], [3.025, 2.08, 23.599], [0.633, 0.325, 25.612], [3.025, 5.582, 23.599], [1.723, 10.306, 21.337], [8.323, 3.829, 25.56], [8.819, 5.582, 21.377], [1.778, 5.576, 25.187], [5.882, 3.83, 25.61], [0.303, 9.077, 23.799], [3.224, 5.586, 20.298], [7.028, 5.578, 25.187], [1.778, 2.076, 25.186], [4.648, 3.872, 22.01], [7.027, 2.077, 25.187], [0.633, 3.826, 25.614], [3.074, 3.828, 25.555], [4.494, 7.386, 21.984], [5.211, 7.646, 16.097], [8.275, 2.08, 23.602], [5.17, 5.923, 14.703], [0.127, 5.759, 20.382], [3.075, 7.329, 25.558], [9.69, 7.326, 24.087], [4.442, 3.829, 24.082], [8.438, 1.057, 19.293], [4.185, 0.53, 21.968], [3.31, 2.122, 20.098], [1.806, 5.653, 21.565], [0.303, 5.576, 23.8], [5.495, 6.415, 18.89], [2.539, 2.566, 17.546], [1.596, 3.752, 22.01], [0.302, 2.077, 23.802], [0.174, 8.969, 21.093], [5.458, 1.129, 19.172], [9.199, 3.717, 21.924], [0.634, 7.326, 25.611], [1.779, 9.075, 25.186], [9.691, 3.826, 24.087], [6.973, 5.08, 13.868], [8.324, 7.329, 25.561], [8.324, 0.327, 25.559], [8.277, 5.284, 19.511], [3.48, 9.109, 21.363], [4.442, 0.33, 24.084], [5.084, 5.581, 20.911], [5.553, 9.079, 23.796], [6.95, 6.534, 21.42], [8.275, 5.58, 23.602], [9.41, 7.484, 22.014], [9.411, 10.112, 14.7], [0.998, 9.469, 15.992], [9.926, 5.888, 18.287], [6.147, 9.251, 18.017], [5.996, 2.847, 15.871], [2.853, 7.179, 17.532], [10.28, 8.294, 15.179], [9.7, 0.212, 21.989], [4.582, 8.188, 12.046], [4.6, 9.642, 10.716], [8.377, 7.738, 14.971], [0.332, 8.401, 19.225], [8.896, 1.081, 15.663], [1.693, 0.288, 18.425], [6.804, 4.874, 18.119], [4.826, 1.354, 16.519], [8.273, 2.158, 12.325], [3.578, 1.024, 18.158], [6.967, 3.118, 17.656], [10.049, 1.321, 17.025], [8.646, 3.703, 13.523], [4.055, 4.047, 11.897], [7.428, 0.344, 16.565], [10.476, 7.337, 16.84], [7.943, 2.835, 15.222], [3.508, 8.878, 19.36], [5.978, 4.004, 19.906], [10.231, 2.401, 14.49], [0.148, 4.173, 17.926], [5.609, 4.902, 16.488], [5.813, 9.368, 20.759], [6.249, 1.111, 14.505], [8.941, 4.723, 11.185], [7.986, 6.855, 13.324], [4.533, 7.799, 17.918], [6.954, 10.385, 19.394], [5.572, 9.981, 15.933], [4.252, 1.643, 12.863], [3.344, 6.112, 13.818]]}, "structure_after_r2SCAN": {"cell_angstrom": [10.5, 10.5, 31.0], "elements": "Si Si O O Si O Si O O O O O Si O O O Si O O O O Si O O Si O O O O O Si O O O O O O Si O O Si O O O Si O O O O O O Si O Si O O O Si O Si Si O Si Si Si Si Si O Si O Si O O O O Hf O Hf O O Hf O O Hf Hf Hf O Hf Hf O Hf O O O O O O O O Hf Hf O O O Hf Hf O Hf O O O O O Hf O O Hf Hf O O O Hf O O O O O Hf O O O Hf Hf O O O O Hf Hf Hf O O O O O O Zr O Zr O Nb O Zr O O O Nb O Nb O O Zr O O Zr O O O O O O O O O O O O Nb Nb Nb Zr O O", "tags": "111011001010100101001111001110011000111011100111001000000111101000000110222122221111121121111222212122212212221121122211112111211122212211212121111111111111111111111111111111111111111", "positions_angstrom": [[9.62, 8.891, 11.21], [0.049, 4.756, 11.351], [9.501, 7.744, 10.055], [8.092, 8.083, 7.853], [0.225, 2.798, 9.156], [9.367, 8.137, 12.63], [3.524, 4.917, 7.878], [3.116, 3.634, 6.934], [1.049, 1.075, 12.575], [4.098, 6.416, 5.387], [0.078, 3.55, 12.43], [0.769, 2.7, 5.957], [1.105, 0.621, 11.012], [2.774, 8.664, 6.356], [2.64, 6.227, 7.519], [7.65, 1.704, 9.816], [5.498, 5.743, 6.019], [0.505, 4.221, 9.904], [1.29, 6.825, 5.431], [4.812, 10.078, 5.951], [2.607, 0.828, 10.46], [4.619, 4.906, 10.641], [1.074, 5.879, 11.901], [6.344, 0.5, 11.873], [6.309, 0.128, 6.145], [5.06, 5.32, 7.525], [4.545, 6.476, 10.936], [0.948, 7.236, 14.173], [3.609, 4.525, 9.428], [6.863, 2.955, 7.588], [2.055, 2.389, 6.914], [5.076, 1.574, 9.397], [7.97, 5.572, 17.055], [10.346, 6.828, 7.772], [1.585, 2.335, 8.472], [8.13, 5.674, 8.866], [5.879, 7.288, 13.431], [7.765, 0.997, 11.283], [2.232, 3.106, 13.734], [6.619, 6.899, 5.963], [0.814, 2.437, 13.379], [0.019, 1.603, 10.238], [6.222, 4.532, 10.398], [3.594, 10.123, 8.386], [2.75, 7.057, 6.126], [7.359, 6.748, 11.336], [4.664, 3.69, 14.342], [2.58, 8.044, 12.277], [6.418, 1.572, 5.386], [9.166, 7.465, 5.531], [8.569, 10.114, 11.079], [3.431, 10.082, 6.779], [10.021, 4.987, 6.02], [7.791, 7.989, 6.245], [2.642, 0.963, 6.416], [6.151, 4.342, 5.411], [6.517, 0.387, 7.73], [1.959, 6.749, 13.01], [0.571, 9.597, 10.972], [4.015, 0.346, 9.76], [3.738, 3.119, 13.141], [9.66, 3.036, 7.941], [7.58, 5.438, 10.412], [9.029, 7.041, 8.692], [10.364, 6.546, 6.161], [6.956, 3.012, 5.955], [6.589, 1.735, 8.615], [8.534, 3.008, 5.558], [9.867, 3.431, 6.366], [9.274, 5.591, 13.63], [5.323, 0.593, 13.095], [7.341, 9.453, 5.692], [5.55, 7.224, 25.518], [7.942, 8.973, 23.511], [2.743, 0.223, 25.466], [0.542, 2.211, 18.201], [5.221, 1.974, 23.707], [9.359, 0.22, 23.996], [5.55, 0.224, 25.518], [2.693, 8.974, 23.509], [8.641, 1.721, 21.055], [7.983, 9.016, 20.25], [1.415, 7.657, 21.534], [4.954, 2.137, 20.839], [1.372, 8.768, 17.714], [6.694, 8.973, 25.096], [6.671, 1.174, 21.176], [1.758, 1.776, 21.483], [4.108, 7.224, 23.992], [4.795, 9.654, 13.672], [6.899, 8.343, 21.724], [0.074, 1.959, 20.181], [3.576, 9.574, 16.88], [5.221, 5.473, 23.706], [2.692, 1.975, 23.509], [0.301, 0.22, 25.522], [2.692, 5.477, 23.509], [1.406, 10.201, 21.246], [7.991, 3.724, 25.47], [8.524, 5.489, 21.276], [1.446, 5.471, 25.096], [5.55, 3.725, 25.52], [-0.029, 8.972, 23.708], [2.922, 5.474, 20.184], [6.695, 5.473, 25.097], [1.446, 1.971, 25.096], [4.339, 3.779, 21.915], [6.695, 1.972, 25.097], [0.3, 3.722, 25.524], [2.741, 3.723, 25.464], [4.16, 7.272, 21.888], [5.014, 7.562, 16.015], [7.942, 1.974, 23.512], [5.06, 5.859, 14.631], [-0.164, 5.666, 20.308], [2.742, 7.224, 25.468], [9.358, 7.221, 23.997], [4.109, 3.724, 23.992], [8.136, 0.947, 19.205], [3.866, 0.432, 21.872], [3.008, 2.037, 20.002], [1.519, 5.545, 21.468], [-0.03, 5.471, 23.71], [5.227, 6.33, 18.797], [2.318, 2.475, 17.424], [1.282, 3.646, 21.917], [-0.03, 1.972, 23.711], [-0.137, 8.868, 21.015], [5.172, 1.041, 19.09], [8.865, 3.621, 21.825], [0.302, 7.221, 25.521], [1.447, 8.97, 25.095], [9.358, 3.721, 23.997], [6.874, 5.042, 13.793], [7.991, 7.224, 25.471], [7.991, 0.222, 25.469], [8.002, 5.276, 19.404], [3.16, 9.008, 21.263], [4.11, 0.225, 23.993], [4.779, 5.484, 20.801], [5.22, 8.974, 23.706], [6.638, 6.43, 21.332], [7.942, 5.475, 23.511], [9.09, 7.386, 21.931], [9.306, 10.095, 14.564], [0.824, 9.415, 15.908], [9.682, 5.826, 18.168], [5.914, 9.191, 17.923], [5.845, 2.751, 15.811], [2.61, 7.103, 17.432], [10.142, 8.259, 15.046], [9.374, 0.115, 21.902], [4.506, 8.152, 11.997], [4.563, 9.645, 10.71], [8.201, 7.755, 14.896], [0.046, 8.32, 19.142], [8.743, 1.018, 15.564], [1.453, 0.209, 18.335], [6.569, 4.8, 18.048], [4.641, 1.268, 16.433], [8.247, 2.116, 12.333], [3.335, 0.932, 18.038], [6.756, 3.03, 17.609], [9.816, 1.249, 16.991], [8.566, 3.686, 13.522], [4.01, 4.03, 11.856], [7.253, 0.247, 16.406], [10.26, 7.292, 16.731], [7.803, 2.782, 15.17], [3.21, 8.797, 19.263], [5.72, 3.915, 19.833], [10.15, 2.386, 14.492], [-0.089, 4.101, 17.859], [5.421, 4.824, 16.415], [5.519, 9.272, 20.692], [6.074, 1.094, 14.426], [8.875, 4.74, 11.204], [7.88, 6.812, 13.29], [4.279, 7.73, 17.803], [6.669, 10.288, 19.339], [5.39, 9.919, 15.836], [4.116, 1.6, 12.757], [3.267, 6.056, 13.737]]}, "run_times": ["melt and quench of 2 cells with the learned potential PET-MAD, 64 runs (183 atoms): 2,606 to 5,944 s each on 4 vCPUs (AMD EPYC, Intel Xeon).", "r²SCAN relaxation, 127 runs (183 atoms): 111 to 763 s each on 16 vCPUs (AMD EPYC, Intel Xeon).", "HSE06 single point, 4 runs (183 atoms): 611 to 882 s each on 16 vCPUs (AMD EPYC, Intel Xeon)."]}